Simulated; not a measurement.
{"formula": "Ta2Se2S", "space_group": "P2_1/m", "property": "electric field gradients and quadrupole couplings", "method": {"name": "r²SCAN", "program": "dft", "known_error": "In our tests on 74 crystals, 83 quadrupole couplings of various elements lay typically 10% from the measured ones, and within 25% four times in five, though small ones can be far off."}, "notes": ["The gradients are for atoms at rest. Vzz is the tensor's principal value of largest size. A coupling is the size of eQVzz/h, for the isotope's tabulated quadrupole moment Q (Stone, IAEA, INDC(NDS)-0833, 2021). A site's number counts its element's sites in the structure's order.", "Spin–orbit coupling is left out, which can move the gradients at and beside Ta. In our tests it moved some heavy elements' by next to nothing, and Bi's in Bi₂Se₃ by over half."], "caution": "Some of these results are doubtful; see the notes after them.", "structure": {"cell": {"a": 6.478, "b": 3.42, "c": 9.129, "beta": 105.03}, "sites": [["Ta", "2e", 0.1193, 0.25, 0.1363], ["Ta", "2e", 0.3277, 0.25, 0.5086], ["Se", "2e", 0.7244, 0.25, 0.013], ["Se", "2e", 0.9708, 0.25, 0.657], ["S", "2e", 0.5116, 0.25, 0.3054]], "relaxed_in": "r²SCAN", "starting_structure": "a calculated one, made by putting other elements into a structure from the Materials Project or the Crystallography Open Database and relaxing it with the learned potential PET-OMat"}, "values": {"sites": {"Ta1": {"Vzz_1e21_V_per_m2": -12.8, "asymmetry": 0.83, "isotope": "181Ta", "quadrupole_coupling_size_MHz": 980, "highest_NQR_line_MHz": 194}, "Ta2": {"Vzz_1e21_V_per_m2": 6.13, "asymmetry": 0.33, "isotope": "181Ta", "quadrupole_coupling_size_MHz": 470, "highest_NQR_line_MHz": 99.6}, "Se1": {"Vzz_1e21_V_per_m2": -3.66, "asymmetry": 0.04}, "Se2": {"Vzz_1e21_V_per_m2": 1.87, "asymmetry": 0.37}, "S": {"Vzz_1e21_V_per_m2": 2.24, "asymmetry": 0.78, "Vzz_axis": "at 69° to its shortest bond (to Ta)", "isotope": "33S", "quadrupole_coupling_size_MHz": 3.76, "highest_NQR_line_MHz": 2.06}}}, "ground_state": {"method": "r²SCAN", "program": "dft", "energy_above_hull_meV_per_atom": 19, "magnetic_order": "none"}, "notes_on_the_results": {"notes": ["By Löwdin's projections, S's p orbital along the axis of Vzz holds 1.49 electrons, and the two across it 1.49 each on average. These counts move charge from anions to cations, so they compare only between sites with like neighbours, and to about 0.03 electron. In our tests an imbalance of under 0.2 electron followed the gradient poorly.", "At Ta1, Ta2, Se1 and Se2, a coarser mesh of k-points may change the gradient by up to a quarter, or by 0.04 × 10²¹ V/m² where it is small.", "Where the asymmetry is near 1, Vzz's sign and axis say little."]}, "run_times": {"this_property": ["r²SCAN single point with electric field gradients, 2 runs (10 atoms): 16 s (910 k-points) and 35 s (2,080 k-points) on 16 vCPUs (AMD EPYC).", "r²SCAN single point (10 atoms, 480 k-points): 15 s on 16 vCPUs (AMD EPYC).", "Together these used 18 vCPU-minutes."]}}